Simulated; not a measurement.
{"property": "migration barrier of a dopant or an impurity", "host": "Al2O3", "host_structure": "corundum", "guest": "Sb", "defect": "interstitial Sb", "charge": -1, "unpaired_electrons": 0, "choice_of_charge": "A rough first look in r²SCAN tried the charges +5, +3, +1 and −1. This one was taken as the lowest of those over part of the gap. It needn't be the stable one at a given Fermi level.", "definition": "The highest point of the lowest path that was found on which the guest can travel without end in at least one direction, counted from the defect's lowest form (a form is a relaxed local minimum), at a fixed charge and spin. As for diffusion in equilibrium, the path needn't pass through that form, though a guest that starts there has to get out of it first. The guest may take a host atom's site while that atom stays beside it (within 3.3 Å for the lowest form, unless the path has a lower one, and about 4.7 Å on the way, or 0.3 Å more in the larger cell). It leaves out the energy to form the defect, and any trapping at others.", "method": "Plane-wave PAW DFT in our DFT code, on the host's r²SCAN lattice, with the supercell fixed and all atoms free. Forms were relaxed from many starts and joined by climbing-image elastic bands, in r²SCAN at 420 eV, in 80 sites with one mean-value k-point. The search then went on from its low forms and hops in 270 sites with the Γ point. In all it took 178 relaxations and 181 bands in r²SCAN. r²SCAN's barrier is from single points on the deciding structures, at 520 eV with one mean-value k-point. HSE06's adds to each of those the change from r²SCAN to HSE06 in the 80-site cell, where both relaxed the forms and the bands. HSE06 had no search of its own. The barrier has no spin polarisation. Single points at 420 eV, with the searches' k-points, then tested the lowest form and the highest saddle against r²SCAN's triplet and, if that lay under 2.5 eV above, against a start with opposite spins. Warnings about magnetism can come from those. A charged cell has a uniform background, and no correction, which would nearly cancel in a barrier. There is no zero-point, thermal, spin–orbit or added dispersion term.", "known_errors": "Against measured barriers of interstitials, r²SCAN missed 13 in covalent semiconductors, mostly silicon, by 0.11 eV on average (at worst 0.75 too low); 5 of H, Li and He in TiO₂, SnO₂ and In₂O₃ by 0.42 eV on average (at worst 1.15 too low); and 10 loosely measured ones, most in nitrides, by 0.43 eV on average (at worst 1.15 too low). HSE06 did about as well. None was of a halogen or in HfO₂, ZrO₂ or Al₂O₃, and a measured barrier can include trapping or be along a harder direction. The search can miss a lower form or path. A second one, with other random starts and twice the effort, moved 3 of 97 barriers by over 0.1 eV. VASP, on the same structures, came within 0.02 eV of 18 r²SCAN barriers of closed-shell defects in hosts with a gap, on average, and 0.11 at worst.", "doubts": ["Some of these results are doubtful; see the notes after them."], "migration_barrier_eV": {"r2SCAN": 1.07, "HSE06": 1.03}, "r2SCAN_barrier_is_for_travel": "in all three dimensions", "directions": {"about": "These are r²SCAN's as relaxed, and those by extent count from form A. Directions and planes are in the conventional cell, and stand for their equivalents, which together may span more dimensions than one path does. All but the lowest had a lighter search, and so are upper bounds.", "r2SCAN_barriers_by_extent_of_travel_eV": {"in all three dimensions": 1.07}, "if_it_never_rests_on_a_host_site": {"r2SCAN_barrier_eV": 1.49, "from_a_form_whose_r2SCAN_energy_is_eV": 0.56, "which_is": "Sb 0.7 Å from a site of O, with a displaced O atom 2.7 Å from it. Nearest to the guest are 1 O at 2.15 Å and 3 Al at 2.33 to 2.36 Å."}}, "path": {"about": "Structures and energies here are r²SCAN's as relaxed, before the final single points, and energies count from form A. A letter stands for all of a form's copies by symmetry, and a hop may be taken either way. Up to five of the lowest forms are listed, with those on the path. Other atoms than those named may lie well off their sites.", "forms": {"A": {"r2SCAN_energy_eV": 0.0, "is": "Sb 0.4 Å from a site of O, with a displaced O atom 2.0 Å from it. Nearest to the guest are 1 O at 1.99 Å and 3 Al at 2.31 to 2.38 Å."}, "B": {"r2SCAN_energy_eV": 0.51, "is": "Sb 0.6 Å from a site of O, with a displaced O atom 2.0 Å from it. Nearest to the guest are 1 O at 1.98 Å, 3 Al at 2.32 to 2.40 Å and 1 O at 2.35 Å."}, "C": {"r2SCAN_energy_eV": 0.56, "is": "Sb 0.7 Å from a site of O, with a displaced O atom 2.7 Å from it. Nearest to the guest are 1 O at 2.15 Å and 3 Al at 2.33 to 2.36 Å."}, "D": {"r2SCAN_energy_eV": 0.65, "is": "Sb on a site of O, with a displaced O atom 3.2 Å from it. Nearest to the guest are 1 O at 1.99 Å and 4 Al at 2.31 to 2.42 Å."}, "E": {"r2SCAN_energy_eV": 0.84, "is": "Sb between the sites. Nearest to the guest are 4 O at 2.24 to 2.46 Å, 3 Al at 2.33 to 2.41 Å, 2 O at 2.68 to 2.71 Å and 1 Al at 2.77 Å."}}, "hops": [{"hop": 1, "between": ["A", "A"], "largest_moves": "Sb by 2.3 Å, O by 2.0 Å and O by 1.7 Å", "r2SCAN_energies_along_it_eV": [0.0, 0.26, 0.57, 0.92, 1.07, 1.04, 0.77, 0.58, 0.39, 0.0], "is_the_highest": true}, {"hop": 2, "between": ["A", "B"], "largest_moves": "Al by 1.1 Å and Sb by 1.0 Å", "r2SCAN_energies_along_it_eV": [0.0, 0.16, 0.49, 0.52, 0.51]}, {"hop": 3, "between": ["B", "B"], "largest_moves": "Sb by 1.8 Å, O by 1.5 Å and O by 1.5 Å", "r2SCAN_energies_along_it_eV": [0.51, 0.57, 0.76, 1.05, 1.04, 1.05, 0.81, 0.58, 0.51]}], "a_sequence_of_hops_that_repeats": [1, 2, 3, 2], "at_the_highest_saddle": "Nearest to the guest are 1 O at 1.97 Å, 1 O at 2.24 Å and 2 Al at 2.33 to 2.46 Å."}, "r2SCAN_as_relaxed_by_sites_in_the_supercell_eV": {"80": 1.08, "270": 1.07, "80, for the larger cell's form and saddle": 1.19}, "structures": {"about": "The cells are the host's r²SCAN ones. The atoms are those within 4.5 Å of the guest, in Å from it, as r²SCAN relaxed them. The saddle needn't lie beside the lowest form.", "space_group": "R-3c (167)", "conventional_cell_ang": [[4.759, 0.0, 0.0], [-2.379, 4.121, 0.0], [0.0, 0.0, 12.995]], "supercell_ang": [[-7.138, -12.364, 0.0], [-7.138, 12.364, 0.0], [0.0, -8.242, -12.995]], "lowest_form": ["Sb 0.00 0.00 0.00", "O 0.59 -1.41 -1.27", "Al 0.85 1.75 -1.24", "Al 1.11 -2.07 0.29", "Al -2.00 -0.16 1.27", "Al -1.92 0.18 -1.63", "O -1.10 1.50 1.93", "O 1.50 0.01 2.24", "O -1.08 -1.35 2.24", "O 2.44 1.42 -0.29", "O 2.63 -1.27 -0.14", "O 1.47 0.39 -2.54", "O -2.64 1.36 -0.25", "O -2.70 -1.29 -0.15", "O -0.15 3.02 -0.26", "O -0.89 1.51 -2.49", "O -0.33 -3.12 -0.05", "O -1.34 -1.36 -2.50", "Al 2.97 0.07 1.18", "Al 0.59 1.44 2.85", "Al -1.82 2.76 0.59", "Al 0.56 -1.29 -3.05", "Al 3.05 0.09 -1.55", "Al -1.87 -2.67 -1.03", "Al 0.51 -1.30 3.21", "O 1.29 -2.68 1.97", "O 1.49 2.80 1.95", "O 1.33 2.90 -2.47", "Al 0.55 1.45 -3.80", "O -3.59 -0.08 2.01", "O 1.61 -2.89 -2.52", "O -0.17 0.19 4.17", "Al 3.00 2.85 0.65", "O -3.55 0.19 -2.40", "Al 3.12 -2.73 -1.20", "Al 0.56 4.17 1.10", "Al -1.89 -2.75 2.89", "Al 0.55 -4.10 -1.56", "O 2.01 -3.93 -0.21", "Al 0.42 -4.25 1.22", "O 3.71 1.57 1.97"], "highest_saddle": ["Sb 0.00 0.00 0.00", "O -0.31 0.75 -1.80", "O 0.86 -0.81 1.91", "Al 2.17 0.70 -0.49", "Al -1.16 -0.60 2.09", "Al 1.41 -1.97 0.48", "Al -0.96 2.28 0.45", "O -0.29 -2.12 -1.54", "O -2.15 0.96 1.23", "Al -1.17 -0.69 -2.29", "O 0.59 2.26 1.40", "O 2.33 -0.76 -1.39", "Al 1.34 0.90 2.49", "O -1.84 -2.07 1.11", "O -2.72 -0.66 -1.17", "O 2.97 0.91 1.09", "O -0.37 0.73 3.32", "Al 1.35 -1.94 -2.49", "Al -1.04 -3.27 -0.35", "Al -1.08 2.15 -2.50", "O -2.48 2.18 -1.12", "O 0.38 -3.32 1.04", "O 2.38 2.29 -1.15", "Al -3.40 0.85 -0.25", "O -0.28 3.40 -1.05", "O 0.44 -0.68 -3.54", "O 3.10 -1.98 1.06", "Al -3.43 -1.90 0.19", "O -0.51 -1.90 3.40", "O 2.06 -3.18 -1.09", "O -1.85 0.69 -3.50", "O 0.63 2.35 -3.34", "O 2.46 -0.40 3.38", "O -2.58 -0.51 3.29", "Al -1.09 -3.32 2.38", "Al 1.32 3.57 -1.96", "O -1.78 3.75 1.10", "O -4.18 -0.43 1.03", "Al 3.82 -0.49 1.99", "Al -3.48 0.89 2.43", "O -2.73 -3.18 -1.13", "O -1.91 -1.84 -3.47", "Al 1.38 3.68 1.98", "Al 1.33 0.81 -4.15", "Al 1.30 -1.78 3.89", "Al 3.89 -0.62 -2.14"]}, "notes_on_the_results": {"doubts": ["In r²SCAN a form with the displaced host atom further from the guest, or the host further rearranged, lies up to 0.2 eV below the lowest compact form. It isn't the zero here, so the barrier may be too low by that much, or the defect may break up before it travels."]}, "warnings_in_any_run_including_those_set_aside": {"cutoff_below_recommended": "The cutoff of 420 eV is below the recommended 500 eV.", "barrier_in_doubt": "The path is highest at an end point, so it has no barrier, to the accuracy of force_tolerance.", "neb_end_point": "The last end point is at least 0.399 eV higher than another geometry on the same side of the energy maximum, so the barrier from this end point is underestimated.", "lost_moment": "An atom or the cell lost its initial magnetic moment."}, "run_times": ["a first look at one charge, with several r²SCAN relaxations side by side, in our DFT code (81 atoms): 147 s on 16 vCPUs (AMD EPYC).", "a stretch of the search, which is many r²SCAN relaxations and elastic bands, in our DFT code, 3 runs (81 to 271 atoms): 2,525 to 6,117 s each on 16 vCPUs (AMD EPYC).", "r²SCAN single point, in our DFT code, 2 runs (81 atoms): 13 to 16 s each on 16 vCPUs (AMD EPYC).", "r²SCAN single point, at the higher cutoff and on the finer mesh, in our DFT code, 6 runs (271 atoms): 38 to 54 s each on 16 vCPUs (AMD EPYC).", "relaxations in r²SCAN and then in HSE06, in our DFT code (81 atoms): 56 s on 16 vCPUs (AMD EPYC).", "elastic bands in r²SCAN and then in HSE06, with their ends' relaxations, in our DFT code, 5 runs (81 atoms): 216 to 451 s each on 16 vCPUs (AMD EPYC).", "HSE06 single point, in our DFT code (81 atoms): 26 s on 16 vCPUs (AMD EPYC).", "r²SCAN single points that test a closed shell against spin-polarised states, in our DFT code (271 atoms): 139 s on 16 vCPUs (AMD EPYC).", "r²SCAN and HSE06 single points that test a closed shell against spin-polarised states, in our DFT code, 2 runs (81 atoms): 160 to 196 s each on 16 vCPUs (AMD EPYC)."]}